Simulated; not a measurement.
{"formula": "SrCa2Te3", "space_group": "Immm", "property": "point defect", "of": {"defect": "Ca on Sr's site"}, "method": {"name": "DD-RSH-CAM supercell at one k-point, with the atoms held where r²SCAN+rVV10 left them after a search in PBEsol, and corrected for its size", "program": "VASP 6.6.1, with our DFT code for the band gap and the permittivities, and pydefect 0.10.1 for the correction"}, "notes": ["Charges from +2 to −2 were calculated, in a supercell of 48 atoms whose images lie 11.2 Å apart. There, at one mean-value k-point, away from Γ, VASP relaxed 15 defect structures with PBEsol, and then, with r²SCAN+rVV10, the best at each charge that the defect held. A relaxation stops, often at its first step in the second functional, once it is predicted to gain under 4 meV more in the first or 8 meV in the second, and that gain is counted. One that runs out of steps may have up to 50 meV left. The size correction (after Kumagai and Oba) uses a static permittivity of 11.0 to 11.6 by axis.", "An electron that might trap itself beside it wasn't sought.", "The remaining notes are on the crystal's structure and ground state.", "The gap in r²SCAN+rVV10 is typically 20 to 30% too narrow, by our tests.", "With spin–orbit coupling a gap in r²SCAN+rVV10 is usually too narrow, so it needn't be nearer the real one than the gap without."], "caution": "Some of these results are doubtful; see the notes after them.", "values": {"stable_charges": null, "transition_levels": null}, "structure": {"cell": {"a": 4.561, "b": 6.472, "c": 13.688}, "sites": [["Sr", "2a", 0, 0, 0], ["Ca", "4i", 0, 0, 0.3345], ["Te", "2d", 0.5, 0, 0.5], ["Te", "4j", 0.5, 0, 0.1738]], "relaxed_in": "r²SCAN+rVV10", "starting_structure": "a calculated one from the Alexandria database"}, "ground_state": {"method": "r²SCAN+rVV10", "program": "our DFT code", "energy_above_hull_meV_per_atom": 11, "magnetic_order": "none"}, "notes_on_the_results": {"notes": ["VASP then ran DD-RSH-CAM on three of the defect's structures and on the perfect cell, with the atoms held. Those are the states that were stable in r²SCAN or might become so, and the hybrid hasn't tested any other charge. The valence-band top is the perfect cell's highest level, moved by r²SCAN's step from its k-point to the true top, and the gap of 2.8 eV is DD-RSH-CAM's by our DFT code. These values leave out spin–orbit coupling, which narrows the ground state's gap by 0.27 eV. DD-RSH-CAM's share of exact exchange falls from 100% at short range to 17% at long range, which is the inverse of the crystal's electronic permittivity, and is half way between at 0.4 Å.", "Its levels in DD-RSH-CAM aren't settled, since not every run finished soundly.", "Counting from the valence-band top, the study from r²SCAN+rVV10's energies, in HSE06's gap of 2.3 eV, has no level in the gap.", "These further numbers aren't settled. By DD-RSH-CAM's own states, at +1 and 0, the charge is 0 throughout the gap."], "on_the_method": {"known_error": "This sort of defect wasn't checked systematically, but donors' levels deeper than 0.1 eV were 0.4 eV from measured ones on average, and anion vacancies' 0.2 eV."}}, "run_times": {"this_property": ["Our DFT code, r²SCAN DFPT permittivity and Born charges with their ground state (6 atoms, 72 k-points, further k-points of its own for the field's response): 48 s on 4 vCPUs (AMD EPYC).", "Our DFT code, RPA@r²SCAN dielectric matrix at one q-point with its ground state (6 atoms, 4 k-points, 843 empty bands, 150 eV screening cutoff): 10 s on 16 vCPUs (AMD EPYC).", "Our DFT code, DD-RSH-CAM single point (6 atoms, 48 k-points): 40 s on 16 vCPUs (Intel Xeon).", "Our DFT code, DD-RSH-CAM's screened stand-in single point with band energies (6 atoms, 48 k-points, bands at 2 k-points): 74 s on 16 vCPUs (Intel Xeon).", "Our DFT code, r²SCAN single point, 2 runs (6 atoms): 6 s (48 k-points) and 11 s (192 k-points) on 4 vCPUs (AMD EPYC).", "Our DFT code, r²SCAN single point with band energies, 3 runs (6 atoms, 48 k-points): from 11 s (bands at 18 k-points) to 15 s (bands at 38 k-points) on 4 vCPUs (AMD EPYC), summing to 39 s.", "Our DFT code, HSE06 single point with band energies (6 atoms, 48 k-points, bands at 2 k-points): 47 s on 16 vCPUs (Intel Xeon).", "Our DFT code, r²SCAN single point with band energies (6 atoms, 135 k-points, bands at 4 k-points): 7 s on 4 vCPUs (Intel Xeon).", "Our DFT code, r²SCAN DFPT Γ-point phonons, permittivity and Born charges with their ground state (6 atoms, 72 k-points, further k-points of its own for the field's response): 32 s on 16 vCPUs (Intel Xeon).", "pydefect, finite-size charge corrections, 18 runs: 2 to 3 s each on 4 vCPUs (AMD EPYC), summing to 44 s.", "Its runs, timed or not, include those on the perfect crystal, and the semilocal search for the defect's structures."]}}